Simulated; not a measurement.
{"formula": "MgNbOsAl", "space_group": "F-43m", "property": "effective masses", "method": {"name": "r²SCAN without spin–orbit coupling or phonons, as the bare bands' conductivity masses, averaged over each edge's carriers at 300 K", "program": "The DFT code and BoltzTraP2 26.3.1", "known_error": "We have no test on the edges of a gap that may lie between d levels, whose masses depend strongly on the functional."}, "notes": ["The distance to the next band is the least at one k-point, among the states within 0.1 eV of the edge.", "Spin–orbit coupling on its heavy atoms can change the masses markedly.", "Spin–orbit coupling splits a degenerate valence top, and in our tests on nine cubic crystals made the holes' density-of-states mass 1.8 times lighter.", "The remaining notes are on the crystal's structure and ground state.", "In an intermetallic compound, boride, carbide or silicide of a transition metal, the gap in r²SCAN can be too wide as well as too narrow."], "values": {"electron_mass_mₑ": 0.34, "electron_density_of_states_mass_mₑ": 0.68, "effective_density_of_conduction_states_at_300_K_per_cm3": 1.4e+19, "conduction_bottom_at": "X", "distance_to_the_next_conduction_band_eV": 1.31, "hole_mass_mₑ": 0.53, "hole_density_of_states_mass_mₑ": 2.5, "effective_density_of_valence_states_at_300_K_per_cm3": 9.8e+19, "valence_top_at": "L", "distance_to_the_next_valence_band_eV": 0.0}, "structure": {"cell": {"a": 6.285}, "sites": [["Mg", "4a", 0, 0, 0], ["Nb", "4c", 0.25, 0.25, 0.25], ["Os", "4b", 0.5, 0.5, 0.5], ["Al", "4d", 0.75, 0.75, 0.75]], "relaxed_in": "r²SCAN", "starting_structure": "a calculated one from the Open Quantum Materials Database"}, "ground_state": {"method": "r²SCAN", "program": "dft", "energy_above_hull_meV_per_atom": 6, "magnetic_order": "none"}, "notes_on_the_results": {"notes": ["Two bands meet at the valence top, to within 5 meV."]}, "run_times": {"this_property": ["r²SCAN single point with band energies, 6 runs (4 atoms, 7×7×7 k-mesh): from 7 s (bands at 45 k-points) to 17 s (bands at 320 k-points) on 4 vCPUs (Intel Xeon), summing to 68 s.", "BoltzTraP2, band interpolation and Boltzmann transport (4 atoms, 3 bands, 614 irreducible k-points): 46 s on 4 vCPUs (AMD EPYC).", "Together these used 7.6 vCPU-minutes."]}}